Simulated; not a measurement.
{"formula": "FeNiAs6", "space_group": "C2/m", "property": "orbital make-up of the electronic states", "method": {"name": "r²SCAN, with Löwdin's projections of the states", "program": "our DFT code", "known_error": "In our tests on 61 crystals, our DFT code and VASP agreed within 0.05 eV on a centre and 1 point on a share nine times in ten, but another choice of orbitals often changes a share by 10 to 60% of itself, and typically moves a centre by 0.1 eV, or by 0.3 for an early metal's d and 0.7 for a metal's p."}, "notes": ["Our DFT code projects the states on free atoms' orbitals, made orthogonal by Löwdin's method, and our own script averages over energy, so counts and shares are approximate.", "A shell's centre is the mean energy of the middle 80% of its filled states, over all its element's atoms, and its marks are the means around their 10% and 90% points. Its count includes its share of the bonds, so a formally empty shell has one too.", "Energies are from the Fermi level, and states are counted down to −12 eV, or −17 for As 4s and As 4p. A shell may have gaps between its marks, so its centre is a mean and needn't be a level. Weight in a distant band can pull a mark far out, and the centre too.", "Densities of states are of both spins, and are converged to about 5%, except beside narrow peaks and in dips. Those at the Fermi level are averaged over about 0.1 eV, so beside a steep edge they take in its tail.", "The rest of the states lies in shells that aren't named, such as most elements' outer s, or in no orbital, as between the atoms. Most metals' empty p shells aren't projected on, so their neighbours' counts and shares take in part of that weight."], "caution": "The crystal's structure or ground state is in some doubt; see the notes after the results.", "structure": {"cell": {"a": 11.636, "b": 8.245, "c": 8.238, "beta": 134.9}, "sites": [["Fe", "4e", 0.25, 0.25, 0], ["Ni", "4f", 0.25, 0.25, 0.5], ["As", "4i", 0.152, 0, 0.5029], ["As", "4i", 0.1642, 0, 0.8158], ["As", "8j", 0.0043, 0.3495, 0.6617], ["As", "8j", 0.1502, 0.1573, 0.1463]], "relaxed_in": "r²SCAN", "starting_structure": "a calculated one from the Alexandria database"}, "values": {"filled_shells": {"Fe 3d": {"electrons_per_atom": 7.1, "centre_eV": -1.62, "lower_mark_eV": -4.0, "upper_mark_eV": -0.6}, "Ni 3d": {"electrons_per_atom": 8.7, "centre_eV": -2.96, "lower_mark_eV": -4.5, "upper_mark_eV": -1.9}, "As 4s": {"electrons_per_atom": 1.7, "centre_eV": -11.15, "lower_mark_eV": -13.9, "upper_mark_eV": -6.2}, "As 4p": {"electrons_per_atom": 3.4, "centre_eV": -3.73, "lower_mark_eV": -8.5, "upper_mark_eV": -1.2}}, "states_at_the_fermi_level_per_eV_per_atom": 0.012, "mean_states_per_eV_per_atom_in_ranges_from_the_fermi_level": {"−1.5 to 0 eV": 0.62, "−0.3 to 0 eV": 0.015, "0 to 0.3 eV": 0.038, "0 to 1.5 eV": 0.35}, "shares_at_the_fermi_level_percent": {"As 4p": 38, "Ni 3d": 26, "Fe 3d": 18, "As 4s": 13, "the rest": 5}, "states_at_the_fermi_level_per_eV_per_atom_of_its_element": {"Fe 3d": 0.018, "Ni 3d": 0.026, "As 4s": 0.002, "As 4p": 0.006}}, "ground_state": {"method": "r²SCAN", "program": "our DFT code", "energy_above_hull_meV_per_atom": 0, "magnetic_order": "none"}, "notes_on_the_results": {"notes": ["Within 1.5 eV of the Fermi level the density of states, per eV and atom and averaged over about 0.1 eV, is highest (1.06) at −1.05 eV. Within 1.5 eV of the Fermi level it is lowest (0.009) at −0.05 eV.", "The remaining notes are on the crystal's structure and ground state.", "The ground state's bands, in r²SCAN, touch or overlap only slightly, and that functional can close a real gap."]}, "run_times": {"this_property": ["Our DFT code, r²SCAN single point with density of states (16 atoms, 6×6×6 k-mesh, 11×11×11 k-mesh for the density of states): 1.8 min on 16 vCPUs (AMD EPYC)."]}}